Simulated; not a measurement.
{"formula": "Hf4CoCuAs2", "space_group": "Pm", "property": "orbital make-up of the electronic states", "method": {"name": "r²SCAN, with Löwdin's projections of the states", "program": "our DFT code", "known_error": "In our tests on 61 crystals, our DFT code and VASP agreed within 0.05 eV on a centre and 1 point on a share nine times in ten, but another choice of orbitals often changes a share by 10 to 60% of itself, and typically moves a centre by 0.1 eV, or by 0.3 for an early metal's d and 0.7 for a metal's p."}, "notes": ["Our DFT code projects the states on free atoms' orbitals, made orthogonal by Löwdin's method, and our own script averages over energy, so counts and shares are approximate.", "A shell's centre is the mean energy of the middle 80% of its filled states, over all its element's atoms, and its marks are the means around their 10% and 90% points. Its count includes its share of the bonds, so a formally empty shell has one too.", "Energies are from the Fermi level, and states are counted down to −12 eV, or −17 for Hf 5d, As 4s and As 4p. A shell may have gaps between its marks, so its centre is a mean and needn't be a level. Weight in a distant band can pull a mark far out, and the centre too.", "Densities of states are of both spins, and are converged to about 5%, except beside narrow peaks and in dips. Those at the Fermi level are averaged over about 0.1 eV, so beside a steep edge they take in its tail.", "The rest of the states lies in shells that aren't named, such as most elements' outer s, or in no orbital, as between the atoms. Most metals' empty p shells aren't projected on, so their neighbours' counts and shares take in part of that weight.", "These states are calculated without spin–orbit coupling, which would split Hf 5d.", "The remaining notes are on the crystal's structure and ground state.", "r²SCAN puts the magnetic metals Cr, Fe and Co too low in energy beside many of their compounds, so one that has been made can seem unstable, most of all where that element is among its competing phases.", "r²SCAN can give a metal moments that are too large, or that the real one lacks, and can choose the wrong order."], "structure": {"cell": {"a": 5.272, "b": 3.657, "c": 7.576, "beta": 109.16}, "sites": [["Hf", "1a", 0, 0, 0], ["Hf", "1a", 0.4795, 0, 0.5032], ["Hf", "1b", 0.0718, 0.5, 0.6597], ["Hf", "1b", 0.5426, 0.5, 0.1336], ["Co", "1a", 0.4001, 0, 0.8715], ["Cu", "1b", 0.1397, 0.5, 0.2832], ["As", "1a", 0.9023, 0, 0.3679], ["As", "1b", 0.64, 0.5, 0.7845]], "relaxed_in": "r²SCAN", "starting_structure": "a calculated one from the Open Quantum Materials Database"}, "values": {"filled_shells": {"Hf 5d": {"electrons_per_atom": 3.2, "centre_eV": -2.38, "lower_mark_eV": -6.6, "upper_mark_eV": -0.4}, "Co 3d": {"electrons_per_atom": 7.8, "centre_eV": -2.1, "lower_mark_eV": -3.5, "upper_mark_eV": -0.9}, "Cu 3d": {"electrons_per_atom": 9.6, "centre_eV": -3.9, "lower_mark_eV": -4.8, "upper_mark_eV": -2.8}, "As 4s": {"electrons_per_atom": 1.5, "centre_eV": -12.4, "lower_mark_eV": -13.1, "upper_mark_eV": -8.0}, "As 4p": {"electrons_per_atom": 3.8, "centre_eV": -4.5, "lower_mark_eV": -6.5, "upper_mark_eV": -1.7}}, "states_at_the_fermi_level_per_eV_per_atom": 0.52, "mean_states_per_eV_per_atom_in_ranges_from_the_fermi_level": {"−1.5 to 0 eV": 0.68, "−0.3 to 0 eV": 0.51, "0 to 0.3 eV": 0.49, "0 to 1.5 eV": 0.49}, "shares_at_the_fermi_level_percent": {"Hf 5d": 67, "Co 3d": 16, "As 4p": 4, "Cu 3d": 4, "the rest": 10}, "states_at_the_fermi_level_per_eV_per_atom_of_its_element": {"Hf 5d": 0.7, "Co 3d": 0.66, "Cu 3d": 0.15, "As 4s": 0.01, "As 4p": 0.08}}, "ground_state": {"method": "r²SCAN", "program": "our DFT code", "energy_above_hull_meV_per_atom": 36, "magnetic_order": "antiferromagnetic"}, "notes_on_the_results": {"notes": ["Within 1.5 eV of the Fermi level the density of states, per eV and atom and averaged over about 0.1 eV, is highest (0.86) at −0.95 eV. Within 1.5 eV of the Fermi level it is lowest (0.34) at +1.35 eV."]}, "run_times": {"this_property": ["Our DFT code, r²SCAN single point with density of states (16 atoms, 180 k-points, 1,089-point k-mesh for the density of states, spin-polarised): 5.8 min on 16 vCPUs (AMD EPYC)."]}}